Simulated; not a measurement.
{"formula": "LiGdF4", "space_group": "I4_1/a", "property": "permittivity and refractive index", "units": {}, "notes": ["The starting structure is a calculated one, made by putting other elements into a structure from the Materials Project or the Crystallography Open Database and relaxing it with the learned potential PET-OMat, with 12 atoms in the primitive cell.", "Each ground state has the lowest of a few collinear magnetic orders, which needn't be the real crystal's.", "A method without structure_from relaxed the crystal itself. Its time sums all of its runs on this crystal, with any search of magnetic orders. A method with structure_from starts from that ground state, whose runs its time leaves out, and so does one with relaxed_again_from, which then relaxes the crystal by its own method. Runs on elements and free atoms, which many crystals share, are mostly left out too. Machines differ, so like runs' times can differ severalfold. K-points are counted before symmetry."], "notes_on_several_methods": [{"methods": ["r²SCAN with independent particles and r²SCAN's gap", "r²SCAN with independent particles and r²SCAN's gap, at 589 nm", "r²SCAN with independent particles and r²SCAN's gap, at long wavelengths", "r²SCAN with independent particles and HSE06's gap", "r²SCAN with independent particles and HSE06's gap, at 589 nm", "r²SCAN with independent particles and HSE06's gap, at long wavelengths"], "note": "r²SCAN misplaces the f levels of Gd, so the transitions from or to them are unreliable."}], "calculated": {"the local density approximation": [{"method": "LDA", "program": "our DFT code", "structure_from": "LDA", "calculation": "the dielectric response", "magnetic_order_of_its_ground_state": "antiferromagnetic", "qualified_as": {"refractive index": "of the electrons alone, at long wavelengths", "birefringence": "of the electrons alone, at long wavelengths; in size"}, "values": {"static permittivity": 8.29, "electronic permittivity": 2.52, "refractive index": 1.59, "birefringence": 0.0488}, "details": {"static permittivity": "a mean over directions, with 8.31 along a and 8.25 along c of the calculated I4_1/a cell", "electronic permittivity": "a mean over directions, with 2.47 along a and 2.63 along c of the calculated I4_1/a cell", "refractive index": "a mean over directions, with 1.57 along a and 1.62 along c of the calculated I4_1/a cell"}, "vCPU_hours": 0.3, "longest_run": "Our DFT code, LDA DFPT Γ-point phonons, permittivity and Born charges with their ground state (12 atoms, 75 k-points, spin-polarised): 67 s on 16 vCPUs (AMD EPYC)"}], "GGAs": [{"method": "BLYP", "program": "our DFT code", "structure_from": "BLYP", "calculation": "the dielectric response", "magnetic_order_of_its_ground_state": "antiferromagnetic", "qualified_as": {"refractive index": "of the electrons alone, at long wavelengths", "birefringence": "of the electrons alone, at long wavelengths; in size"}, "values": {"static permittivity": 8.81, "electronic permittivity": 2.38, "refractive index": 1.54, "birefringence": 0.0437}, "details": {"static permittivity": "a mean over directions, with 8.56 along a and 9.3 along c of the calculated I4_1/a cell", "electronic permittivity": "a mean over directions, with 2.34 along a and 2.47 along c of the calculated I4_1/a cell", "refractive index": "a mean over directions, with 1.53 along a and 1.57 along c of the calculated I4_1/a cell"}, "vCPU_hours": 0.56, "longest_run": "Our DFT code, BLYP DFPT Γ-point phonons, permittivity and Born charges with their ground state (12 atoms, 75 k-points, spin-polarised): 2.1 min on 16 vCPUs (AMD EPYC)"}, {"method": "PBE", "program": "our DFT code", "structure_from": "PBE", "calculation": "the dielectric response", "magnetic_order_of_its_ground_state": "antiferromagnetic", "qualified_as": {"refractive index": "of the electrons alone, at long wavelengths", "birefringence": "of the electrons alone, at long wavelengths; in size"}, "values": {"static permittivity": 9.01, "electronic permittivity": 2.42, "refractive index": 1.55, "birefringence": 0.0452}, "details": {"static permittivity": "a mean over directions, with 8.79 along a and 9.44 along c of the calculated I4_1/a cell", "electronic permittivity": "a mean over directions, with 2.37 along a and 2.51 along c of the calculated I4_1/a cell", "refractive index": "a mean over directions, with 1.54 along a and 1.58 along c of the calculated I4_1/a cell"}, "vCPU_hours": 0.58, "longest_run": "Our DFT code, PBE DFPT Γ-point phonons, permittivity and Born charges with their ground state (12 atoms, 75 k-points, spin-polarised): 2.2 min on 16 vCPUs (AMD EPYC)"}, {"method": "PBEsol", "program": "our DFT code", "structure_from": "PBEsol", "calculation": "the dielectric response", "magnetic_order_of_its_ground_state": "antiferromagnetic", "qualified_as": {"refractive index": "of the electrons alone, at long wavelengths", "birefringence": "of the electrons alone, at long wavelengths; in size"}, "values": {"static permittivity": 8.7, "electronic permittivity": 2.47, "refractive index": 1.57, "birefringence": 0.0471}, "details": {"static permittivity": "a mean over directions, with 8.59 along a and 8.92 along c of the calculated I4_1/a cell", "electronic permittivity": "a mean over directions, with 2.42 along a and 2.57 along c of the calculated I4_1/a cell", "refractive index": "a mean over directions, with 1.56 along a and 1.6 along c of the calculated I4_1/a cell"}, "vCPU_hours": 0.45, "longest_run": "Our DFT code, PBEsol DFPT Γ-point phonons, permittivity and Born charges with their ground state (12 atoms, 75 k-points, spin-polarised): 1.7 min on 16 vCPUs (AMD EPYC)"}, {"method": "PBEsol", "program": "our DFT code", "structure_from": "r²SCAN", "calculation": "the electrons' response", "magnetic_order_of_its_ground_state": "antiferromagnetic, undecided", "qualified_as": {"electronic permittivity": "on the structure from r²SCAN", "refractive index": "on the structure from r²SCAN, of the electrons alone, at long wavelengths", "birefringence": "on the structure from r²SCAN, of the electrons alone, at long wavelengths; in size"}, "values": {"electronic permittivity": 2.47, "refractive index": 1.57, "birefringence": 0.0488}, "details": {"electronic permittivity": "a mean over directions, with 2.42 along a and 2.58 along c of the calculated I4_1/a cell", "refractive index": "a mean over directions, with 1.56 along a and 1.6 along c of the calculated I4_1/a cell"}, "vCPU_hours": 0.24, "longest_run": "Our DFT code, PBEsol DFPT permittivity and Born charges with their ground state (12 atoms, 75 k-points, spin-polarised): 53 s on 16 vCPUs (Intel Xeon)"}, {"method": "revPBE", "program": "our DFT code", "structure_from": "revPBE", "calculation": "the dielectric response", "magnetic_order_of_its_ground_state": "antiferromagnetic, undecided", "qualified_as": {"refractive index": "of the electrons alone, at long wavelengths", "birefringence": "of the electrons alone, at long wavelengths; in size"}, "values": {"static permittivity": 9.67, "electronic permittivity": 2.37, "refractive index": 1.54, "birefringence": 0.0439}, "details": {"static permittivity": "a mean over directions, with 9.32 along a and 10.4 along c of the calculated I4_1/a cell", "electronic permittivity": "a mean over directions, with 2.33 along a and 2.46 along c of the calculated I4_1/a cell", "refractive index": "a mean over directions, with 1.53 along a and 1.57 along c of the calculated I4_1/a cell"}, "vCPU_hours": 0.86, "longest_run": "Our DFT code, revPBE DFPT Γ-point phonons, permittivity and Born charges with their ground state (12 atoms, 75 k-points, spin-polarised): 3.2 min on 16 vCPUs (AMD EPYC)"}, {"method": "RPBE", "program": "our DFT code", "structure_from": "RPBE", "calculation": "the dielectric response", "magnetic_order_of_its_ground_state": "antiferromagnetic, undecided", "qualified_as": {"refractive index": "of the electrons alone, at long wavelengths", "birefringence": "of the electrons alone, at long wavelengths; in size"}, "values": {"static permittivity": 9.86, "electronic permittivity": 2.36, "refractive index": 1.54, "birefringence": 0.043}, "details": {"static permittivity": "a mean over directions, with 9.45 along a and 10.7 along c of the calculated I4_1/a cell", "electronic permittivity": "a mean over directions, with 2.32 along a and 2.45 along c of the calculated I4_1/a cell", "refractive index": "a mean over directions, with 1.52 along a and 1.57 along c of the calculated I4_1/a cell"}, "vCPU_hours": 0.37, "longest_run": "Our DFT code, RPBE DFPT Γ-point phonons, permittivity and Born charges with their ground state (12 atoms, 75 k-points, spin-polarised): 84 s on 16 vCPUs (AMD EPYC)"}], "GGAs with dispersion forces": [{"method": "PBE+D3", "program": "our DFT code", "structure_from": "PBE+D3", "calculation": "the dielectric response", "magnetic_order_of_its_ground_state": "antiferromagnetic", "qualified_as": {"refractive index": "of the electrons alone, at long wavelengths", "birefringence": "of the electrons alone, at long wavelengths; in size"}, "values": {"static permittivity": 8.78, "electronic permittivity": 2.44, "refractive index": 1.56, "birefringence": 0.0463}, "details": {"static permittivity": "a mean over directions, with 8.65 along a and 9.03 along c of the calculated I4_1/a cell", "electronic permittivity": "a mean over directions, with 2.39 along a and 2.53 along c of the calculated I4_1/a cell", "refractive index": "a mean over directions, with 1.55 along a and 1.59 along c of the calculated I4_1/a cell"}, "vCPU_hours": 0.61, "longest_run": "Our DFT code, PBE+D3 DFPT Γ-point phonons, permittivity and Born charges with their ground state (12 atoms, 75 k-points, spin-polarised): 2.3 min on 16 vCPUs (AMD EPYC)"}, {"method": "revPBE+D3", "program": "our DFT code", "structure_from": "revPBE+D3", "calculation": "the dielectric response", "magnetic_order_of_its_ground_state": "antiferromagnetic", "qualified_as": {"refractive index": "of the electrons alone, at long wavelengths", "birefringence": "of the electrons alone, at long wavelengths; in size"}, "values": {"static permittivity": 9.04, "electronic permittivity": 2.41, "refractive index": 1.55, "birefringence": 0.0462}, "details": {"static permittivity": "a mean over directions, with 8.87 along a and 9.38 along c of the calculated I4_1/a cell", "electronic permittivity": "a mean over directions, with 2.36 along a and 2.5 along c of the calculated I4_1/a cell", "refractive index": "a mean over directions, with 1.54 along a and 1.58 along c of the calculated I4_1/a cell"}, "vCPU_hours": 0.63, "longest_run": "Our DFT code, revPBE+D3 DFPT Γ-point phonons, permittivity and Born charges with their ground state (12 atoms, 75 k-points, spin-polarised): 2.4 min on 16 vCPUs (AMD EPYC)"}], "meta-GGAs": [{"method": "r²SCAN with independent particles and r²SCAN's gap", "program": "our DFT code", "structure_from": "r²SCAN", "calculation": "an absorption spectrum", "magnetic_order_of_its_ground_state": "antiferromagnetic, undecided", "qualified_as": {"electronic permittivity": "a mean over directions"}, "values": {"electronic permittivity": 2.43}, "vCPU_hours": 0.29, "longest_run": "Our DFT code, r²SCAN single point with independent-particle optics (12 atoms, 245 k-points, 63 empty bands, spin-polarised): 3.4 min on 4 vCPUs (AMD EPYC)", "time_is_shared_with": ["r²SCAN with independent particles and r²SCAN's gap, at 589 nm", "r²SCAN with independent particles and r²SCAN's gap, at long wavelengths"]}, {"method": "r²SCAN with independent particles and r²SCAN's gap, at 589 nm", "program": "our DFT code", "structure_from": "r²SCAN", "calculation": "an absorption spectrum", "magnetic_order_of_its_ground_state": "antiferromagnetic, undecided", "qualified_as": {"refractive index": "a mean over directions", "birefringence": "in size"}, "values": {"refractive index": 1.57, "birefringence": 0.0187}, "vCPU_hours": 0.29, "longest_run": "Our DFT code, r²SCAN single point with independent-particle optics (12 atoms, 245 k-points, 63 empty bands, spin-polarised): 3.4 min on 4 vCPUs (AMD EPYC)", "time_is_shared_with": ["r²SCAN with independent particles and r²SCAN's gap", "r²SCAN with independent particles and r²SCAN's gap, at long wavelengths"]}, {"method": "r²SCAN with independent particles and r²SCAN's gap, at long wavelengths", "program": "our DFT code", "structure_from": "r²SCAN", "calculation": "an absorption spectrum", "magnetic_order_of_its_ground_state": "antiferromagnetic, undecided", "qualified_as": {"refractive index": "a mean over directions", "birefringence": "in size"}, "values": {"refractive index": 1.56, "birefringence": 0.0179}, "vCPU_hours": 0.29, "longest_run": "Our DFT code, r²SCAN single point with independent-particle optics (12 atoms, 245 k-points, 63 empty bands, spin-polarised): 3.4 min on 4 vCPUs (AMD EPYC)", "time_is_shared_with": ["r²SCAN with independent particles and r²SCAN's gap", "r²SCAN with independent particles and r²SCAN's gap, at 589 nm"]}, {"method": "r²SCAN+D3, with HSE06's ε∞", "program": "our DFT code", "structure_from": "r²SCAN+D3", "calculation": "the dielectric response", "magnetic_order_of_its_ground_state": "antiferromagnetic, undecided", "values": {"static permittivity": 7.94}, "details": {"static permittivity": "a mean over directions, with 7.97 along a and 7.87 along c of the calculated I4_1/a cell"}, "vCPU_hours": 4.5, "longest_run": "Our DFT code, r²SCAN+D3 finite-difference Γ-point phonons with their ground state (12 atoms, 75 k-points, spin-polarised): 6.5 min on 16 vCPUs (AMD EPYC)", "time_is_shared_with": ["HSE06"]}, {"method": "r²SCAN+D4, with HSE06's ε∞", "program": "our DFT code", "structure_from": "r²SCAN+D4", "calculation": "the dielectric response", "magnetic_order_of_its_ground_state": "antiferromagnetic, undecided", "values": {"static permittivity": 7.94}, "details": {"static permittivity": "a mean over directions, with 7.95 along a and 7.92 along c of the calculated I4_1/a cell"}, "vCPU_hours": 4.0, "longest_run": "Our DFT code, r²SCAN+D4 finite-difference Γ-point phonons with their ground state (12 atoms, 75 k-points, spin-polarised): 8.0 min on 16 vCPUs (AMD EPYC)", "time_is_shared_with": ["HSE06"]}, {"method": "r²SCAN+rVV10, with HSE06's ε∞", "program": "our DFT code", "structure_from": "r²SCAN+rVV10", "calculation": "the dielectric response", "magnetic_order_of_its_ground_state": "antiferromagnetic", "values": {"static permittivity": 7.93}, "details": {"static permittivity": "a mean over directions, with 7.98 along a and 7.83 along c of the calculated I4_1/a cell"}, "vCPU_hours": 7.0, "longest_run": "Our DFT code, r²SCAN+rVV10 finite-difference Γ-point phonons with their ground state (12 atoms, 75 k-points, spin-polarised): 18 min on 16 vCPUs (AMD EPYC)", "time_is_shared_with": ["HSE06"]}, {"method": "r²SCAN, with HSE06's ε∞", "program": "our DFT code", "structure_from": "r²SCAN", "calculation": "the dielectric response", "magnetic_order_of_its_ground_state": "antiferromagnetic, undecided", "values": {"static permittivity": 7.97}, "details": {"static permittivity": "a mean over directions, with 7.96 along a and 7.99 along c of the calculated I4_1/a cell"}, "vCPU_hours": 3.7, "longest_run": "Our DFT code, r²SCAN finite-difference Γ-point phonons with their ground state (12 atoms, 75 k-points, spin-polarised): 7.4 min on 16 vCPUs (AMD EPYC)", "time_is_shared_with": ["HSE06"]}], "hybrid functionals": [{"method": "B3LYP", "program": "our DFT code", "structure_from": "B3LYP", "calculation": "the dielectric response", "magnetic_order_of_its_ground_state": "antiferromagnetic, undecided", "qualified_as": {"refractive index": "of the electrons alone, at long wavelengths", "birefringence": "of the electrons alone, at long wavelengths; in size"}, "values": {"static permittivity": 7.95, "electronic permittivity": 2.22, "refractive index": 1.49, "birefringence": 0.0335}, "details": {"static permittivity": "a mean over directions, with 7.85 along a and 8.14 along c of the calculated I4_1/a cell", "electronic permittivity": "a mean over directions, with 2.19 along a and 2.29 along c of the calculated I4_1/a cell", "refractive index": "a mean over directions, with 1.48 along a and 1.51 along c of the calculated I4_1/a cell"}, "vCPU_hours": 5.6, "longest_run": "Our DFT code, B3LYP DFPT Γ-point phonons with their ground state (12 atoms, 32 k-points, spin-polarised): 19 min on 16 vCPUs (AMD EPYC)"}, {"method": "HSE06", "program": "our DFT code", "structure_from": "r²SCAN", "calculation": "the dielectric response", "magnetic_order_of_its_ground_state": "antiferromagnetic, undecided", "qualified_as": {"electronic permittivity": "on the structure from r²SCAN", "refractive index": "on the structure from r²SCAN, of the electrons alone, at long wavelengths", "birefringence": "on the structure from r²SCAN, of the electrons alone, at long wavelengths; in size"}, "values": {"electronic permittivity": 2.23, "refractive index": 1.49, "birefringence": 0.034}, "details": {"electronic permittivity": "a mean over directions, with 2.2 along a and 2.3 along c of the calculated I4_1/a cell", "refractive index": "a mean over directions, with 1.48 along a and 1.52 along c of the calculated I4_1/a cell"}, "vCPU_hours": 0.54, "longest_run": "Our DFT code, HSE06 DFPT permittivity and Born charges with their ground state (12 atoms, 16 k-points, spin-polarised): 1.9 min on 16 vCPUs (AMD EPYC)", "time_is_shared_with": ["r²SCAN, with HSE06's ε∞"]}, {"method": "HSE06", "program": "our DFT code", "structure_from": "HSE06", "calculation": "the dielectric response", "magnetic_order_of_its_ground_state": "antiferromagnetic, undecided", "qualified_as": {"refractive index": "of the electrons alone, at long wavelengths", "birefringence": "of the electrons alone, at long wavelengths; in size"}, "values": {"static permittivity": 8.08, "electronic permittivity": 2.22, "refractive index": 1.49, "birefringence": 0.0338}, "details": {"static permittivity": "a mean over directions, with 8.01 along a and 8.23 along c of the calculated I4_1/a cell", "electronic permittivity": "a mean over directions, with 2.19 along a and 2.29 along c of the calculated I4_1/a cell", "refractive index": "a mean over directions, with 1.48 along a and 1.51 along c of the calculated I4_1/a cell"}, "vCPU_hours": 4.7, "longest_run": "Our DFT code, HSE06 DFPT Γ-point phonons with their ground state (12 atoms, 32 k-points, spin-polarised): 15 min on 16 vCPUs (AMD EPYC)"}, {"method": "HSE06", "program": "our DFT code", "structure_from": "r²SCAN+rVV10", "calculation": "the dielectric response", "magnetic_order_of_its_ground_state": "antiferromagnetic", "qualified_as": {"electronic permittivity": "on the structure from r²SCAN+rVV10", "refractive index": "on the structure from r²SCAN+rVV10, of the electrons alone, at long wavelengths", "birefringence": "on the structure from r²SCAN+rVV10, of the electrons alone, at long wavelengths; in size"}, "values": {"electronic permittivity": 2.24, "refractive index": 1.5, "birefringence": 0.0347}, "details": {"electronic permittivity": "a mean over directions, with 2.21 along a and 2.31 along c of the calculated I4_1/a cell", "refractive index": "a mean over directions, with 1.49 along a and 1.52 along c of the calculated I4_1/a cell"}, "vCPU_hours": 0.79, "longest_run": "Our DFT code, HSE06 DFPT permittivity and Born charges with their ground state (12 atoms, 16 k-points, spin-polarised): 2.8 min on 16 vCPUs (AMD EPYC)", "time_is_shared_with": ["r²SCAN+rVV10, with HSE06's ε∞"]}, {"method": "HSE06", "program": "our DFT code", "structure_from": "r²SCAN+D3", "calculation": "the dielectric response", "magnetic_order_of_its_ground_state": "antiferromagnetic, undecided", "qualified_as": {"electronic permittivity": "on the structure from r²SCAN+D3", "refractive index": "on the structure from r²SCAN+D3, of the electrons alone, at long wavelengths", "birefringence": "on the structure from r²SCAN+D3, of the electrons alone, at long wavelengths; in size"}, "values": {"electronic permittivity": 2.24, "refractive index": 1.5, "birefringence": 0.0346}, "details": {"electronic permittivity": "a mean over directions, with 2.2 along a and 2.31 along c of the calculated I4_1/a cell", "refractive index": "a mean over directions, with 1.48 along a and 1.52 along c of the calculated I4_1/a cell"}, "vCPU_hours": 1.6, "longest_run": "Our DFT code, HSE06 DFPT permittivity and Born charges with their ground state (12 atoms, 16 k-points, spin-polarised): 5.8 min on 16 vCPUs (AMD EPYC)", "time_is_shared_with": ["r²SCAN+D3, with HSE06's ε∞"]}, {"method": "HSE06", "program": "our DFT code", "structure_from": "r²SCAN+D4", "calculation": "the dielectric response", "magnetic_order_of_its_ground_state": "antiferromagnetic, undecided", "qualified_as": {"electronic permittivity": "on the structure from r²SCAN+D4", "refractive index": "on the structure from r²SCAN+D4, of the electrons alone, at long wavelengths", "birefringence": "on the structure from r²SCAN+D4, of the electrons alone, at long wavelengths; in size"}, "values": {"electronic permittivity": 2.23, "refractive index": 1.49, "birefringence": 0.0343}, "details": {"electronic permittivity": "a mean over directions, with 2.2 along a and 2.3 along c of the calculated I4_1/a cell", "refractive index": "a mean over directions, with 1.48 along a and 1.52 along c of the calculated I4_1/a cell"}, "vCPU_hours": 0.52, "longest_run": "Our DFT code, HSE06 DFPT permittivity and Born charges with their ground state (12 atoms, 16 k-points, spin-polarised): 1.8 min on 16 vCPUs (AMD EPYC)", "time_is_shared_with": ["r²SCAN+D4, with HSE06's ε∞"]}, {"method": "HSE06+D3", "program": "our DFT code", "structure_from": "HSE06+D3", "calculation": "the dielectric response", "magnetic_order_of_its_ground_state": "antiferromagnetic, undecided", "qualified_as": {"refractive index": "of the electrons alone, at long wavelengths", "birefringence": "of the electrons alone, at long wavelengths; in size"}, "values": {"static permittivity": 7.9, "electronic permittivity": 2.24, "refractive index": 1.5, "birefringence": 0.0346}, "details": {"static permittivity": "a mean over directions, with 7.92 along a and 7.86 along c of the calculated I4_1/a cell", "electronic permittivity": "a mean over directions, with 2.21 along a and 2.31 along c of the calculated I4_1/a cell", "refractive index": "a mean over directions, with 1.49 along a and 1.52 along c of the calculated I4_1/a cell"}, "vCPU_hours": 4.6, "longest_run": "Our DFT code, HSE06+D3 DFPT Γ-point phonons with their ground state (12 atoms, 32 k-points, spin-polarised): 14 min on 16 vCPUs (AMD EPYC)"}, {"method": "HSEsol", "program": "our DFT code", "structure_from": "HSEsol", "calculation": "the dielectric response", "magnetic_order_of_its_ground_state": "antiferromagnetic, undecided", "qualified_as": {"refractive index": "of the electrons alone, at long wavelengths", "birefringence": "of the electrons alone, at long wavelengths; in size"}, "values": {"static permittivity": 7.85, "electronic permittivity": 2.26, "refractive index": 1.5, "birefringence": 0.0348}, "details": {"static permittivity": "a mean over directions, with 7.85 along a and 7.86 along c of the calculated I4_1/a cell", "electronic permittivity": "a mean over directions, with 2.22 along a and 2.33 along c of the calculated I4_1/a cell", "refractive index": "a mean over directions, with 1.49 along a and 1.53 along c of the calculated I4_1/a cell"}, "vCPU_hours": 4.3, "longest_run": "Our DFT code, HSEsol DFPT Γ-point phonons with their ground state (12 atoms, 32 k-points, spin-polarised): 14 min on 16 vCPUs (AMD EPYC)"}, {"method": "PBE0", "program": "our DFT code", "structure_from": "PBE0", "calculation": "the dielectric response", "magnetic_order_of_its_ground_state": "antiferromagnetic, undecided", "qualified_as": {"refractive index": "of the electrons alone, at long wavelengths", "birefringence": "of the electrons alone, at long wavelengths; in size"}, "values": {"static permittivity": 8.01, "electronic permittivity": 2.22, "refractive index": 1.49, "birefringence": 0.0335}, "details": {"static permittivity": "a mean over directions, with 7.95 along a and 8.14 along c of the calculated I4_1/a cell", "electronic permittivity": "a mean over directions, with 2.19 along a and 2.29 along c of the calculated I4_1/a cell", "refractive index": "a mean over directions, with 1.48 along a and 1.51 along c of the calculated I4_1/a cell"}, "vCPU_hours": 5.7, "longest_run": "Our DFT code, PBE0 DFPT Γ-point phonons with their ground state (12 atoms, 32 k-points, spin-polarised): 17 min on 16 vCPUs (AMD EPYC)"}, {"method": "r²SCAN with independent particles and HSE06's gap", "program": "our DFT code", "structure_from": "r²SCAN", "calculation": "an absorption spectrum", "magnetic_order_of_its_ground_state": "antiferromagnetic, undecided", "qualified_as": {"electronic permittivity": "a mean over directions"}, "values": {"electronic permittivity": 2.16}, "vCPU_hours": 0.37, "longest_run": "Our DFT code, r²SCAN single point with independent-particle optics (12 atoms, 245 k-points, 63 empty bands, spin-polarised): 3.4 min on 4 vCPUs (AMD EPYC)", "time_is_shared_with": ["r²SCAN with independent particles and HSE06's gap, at 589 nm", "r²SCAN with independent particles and HSE06's gap, at long wavelengths"]}, {"method": "r²SCAN with independent particles and HSE06's gap, at 589 nm", "program": "our DFT code", "structure_from": "r²SCAN", "calculation": "an absorption spectrum", "magnetic_order_of_its_ground_state": "antiferromagnetic, undecided", "qualified_as": {"refractive index": "a mean over directions", "birefringence": "in size"}, "values": {"refractive index": 1.48, "birefringence": 0.0138}, "vCPU_hours": 0.37, "longest_run": "Our DFT code, r²SCAN single point with independent-particle optics (12 atoms, 245 k-points, 63 empty bands, spin-polarised): 3.4 min on 4 vCPUs (AMD EPYC)", "time_is_shared_with": ["r²SCAN with independent particles and HSE06's gap", "r²SCAN with independent particles and HSE06's gap, at long wavelengths"]}, {"method": "r²SCAN with independent particles and HSE06's gap, at long wavelengths", "program": "our DFT code", "structure_from": "r²SCAN", "calculation": "an absorption spectrum", "magnetic_order_of_its_ground_state": "antiferromagnetic, undecided", "qualified_as": {"refractive index": "a mean over directions", "birefringence": "in size"}, "values": {"refractive index": 1.47, "birefringence": 0.0135}, "vCPU_hours": 0.37, "longest_run": "Our DFT code, r²SCAN single point with independent-particle optics (12 atoms, 245 k-points, 63 empty bands, spin-polarised): 3.4 min on 4 vCPUs (AMD EPYC)", "time_is_shared_with": ["r²SCAN with independent particles and HSE06's gap", "r²SCAN with independent particles and HSE06's gap, at 589 nm"]}]}, "without_a_value": [{"methods": ["a repeat of the dielectric response, on r²SCAN in our DFT code"], "why": "It ran, and gave no value of this that we count. Its report says: Permittivity: no result. "}, {"methods": ["the dielectric response, on r²SCANh in our DFT code"], "why": "It ran, and gave no value of this that we count. Its report says: A magnet's response isn't set up here in r²SCANh."}, {"methods": ["the dielectric response, on r²SCAN0 in our DFT code"], "why": "It ran, and gave no value of this that we count. Its report says: A magnet's response isn't set up here in r²SCAN0."}, {"methods": ["the electrons' response (functional: r2scan), on r²SCAN in our DFT code"], "why": "Our set-up doesn't run it: The response to a field isn't set up here in r²SCAN for a magnet."}, {"methods": ["an absorption spectrum (gap: G0W0)"], "why": "Our set-up doesn't run it: VASP has no PAW file for GW of Gd."}, {"methods": ["an absorption spectrum with spin–orbit coupling, on r²SCAN in our DFT code"], "why": "Our set-up doesn't run it: A magnet's spectrum with spin–orbit coupling hasn't been set up here."}]}